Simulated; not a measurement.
{"property": "adsorption energy beyond DFT", "adsorbate": "AlCl3", "adsorbate_name": "aluminium trichloride", "adsorbate_formula": "AlCl3", "surface": "bare Pd(111)", "series": ["Adsorption of the methylaluminium chlorides on bare Pd(111), changing the number of Cl", "Adsorption of compounds of Al on bare Pd(111), changing the ligands", "Adsorption of AlCl3 on the close-packed faces of bare metals, changing the metal"], "definition": "The energy of the slab with one adsorbate, less those of the relaxed clean slab and the free adsorbate, so that a negative one means binding. It has no zero-point, thermal or spin–orbit term.", "slab": "The slab was cut from the bulk crystal, with 4 atomic layers. The lowest 2 are held at the bulk's places. Its cell has 64 Pd, and one adsorbate on one side, which is 0.95 per nm².", "structures": "A value beyond DFT is from single points on r²SCAN+rVV10's lattice and structures, and not at its own minimum. The structure with the adsorbate is the lowest found in which it stays whole, from poses that learned potentials proposed. Its Al is bonded to 3 Pd of the surface; 3 of its Cl are each bonded to 1 Pd of the surface.", "methods": {"RPA": "Exact exchange and the RPA's correlation on PBEsol's orbitals, with PAW, cutoffs of 570 eV for the orbitals and 200 eV for the response, and the DFT code's own corrections for that cutoff and for the mesh. It takes the whole slab, without spin, in a cell 22 Å high, with a shifted 2×2 mesh, and the free adsorbate in a box. The slab has Fermi–Dirac smearing of 0.1 eV.", "the functionals": "Plane-wave PAW DFT, with a dipole correction and Gaussian smearing of 0.2 eV, extrapolated to none. r²SCAN+rVV10 relaxed the slabs at a cutoff of 570 eV with a shifted 2×2 mesh, and their energies are single points with a shifted 3×3 mesh. rev-vdW-DF2 and vdW-DF2 each relaxed the lowest structure and its references again, with no search of its own (so a looser form may be lower in it) and with the slab scaled to its own lattice, at 510 eV (570 for vdW-DF2). The free adsorbate is in a box, at Γ with 0.01 eV of smearing. The DFT code's cutoffs are the middle of a smooth edge, and its single points have its search for lower electronic states. The slab's runs have no spin, though r²SCAN+rVV10 would lower the clean one's free energy at this smearing by 0.43 eV by making it magnetic, which is probably an artefact."}, "known_errors": {"beyond DFT": "This sort of face and adsorbate is unchecked against measurements. Against 16 measured energies of NH₃ and small organic molecules on Cu, Ag, Au and Pt, RPA erred by 0.12 eV (18%) on average, and missed our marks for changes between like cases; r²SCAN+rVV10 erred by 0.22 eV (31%) in the same cases. In tests of convergence alone, a finer mesh or a higher response cutoff moved the RPA by 0.01 eV (1%) on average.", "the functionals": "Against 16 measured energies of NH₃ and small organic molecules on Cu, Ag, Au and Pt, r²SCAN+rVV10 failed our check. It missed them by 0.22 eV on average (31% of their mean), always binding too strongly, and changes between like cases by 0.22 eV (42%). The other methods' errors in the energies were 11% in rev-vdW-DF2, 34% in vdW-DF2 and 55% in RPBE (4 cases). None of those adsorbates had Al or Cl. Against the RPA on its own structures, on Cu, Ru, Mo and TiN, r²SCAN+rVV10 bound molecules more strongly by 0.42 eV on average (44%, in 38 cases), and atoms and radicals by 0.45 eV (12%, in 17). rev-vdW-DF2 did so by 21% and 13%. In 70 random cases, two searches that were at least as thorough as this one differed by over 0.05 eV in five (by up to 1.2 eV, or about 50%), and in a sixth only one of them found a minimum with the molecule whole. So a lower structure is missed in a few per cent or more. In 25 cases, 1.3 to 2 times the area moved the energy by 0.02 eV on average (1%), and 0.19 at most. On ten metallic faces two more held layers moved CO's and O's energies by 0.06 eV on average (2%), and by 0.13 at most."}, "notes": ["The energies count from a single molecule, but its vapour can be largely dimers or larger clusters, from which it would bind less strongly."], "adsorption_energy_eV": {"RPA": -1.76, "r²SCAN+rVV10": -2.35, "rev-vdW-DF2": -1.96, "vdW-DF2": -1.25}, "agreement": "All the methods agree on the sign.", "structure": {"about": "In Å, from the slab's nearest atom, with z along the outward normal.", "cell_ang": [[11.004, 0.0, 0.0], [-5.502, 9.529, 0.0], [0.0, 0.0, 28.0]], "adsorbate": ["Al -1.42 0.82 1.93", "Cl -1.43 2.89 2.58", "Cl -3.21 -0.22 2.58", "Cl 0.38 -0.21 2.60"], "nearest_atoms_of_the_slab": ["Pd 0.00 0.00 0.00", "Pd -2.84 0.00 0.00", "Pd -1.43 2.46 0.00", "Pd -4.18 -2.38 -0.08", "Pd -2.81 4.81 -0.08", "Pd -0.04 4.81 -0.08", "Pd -5.57 0.03 -0.08", "Pd 2.72 0.03 -0.07", "Pd 1.34 -2.37 -0.07", "Pd -1.42 -2.38 -0.08", "Pd 1.35 2.42 -0.08", "Pd -4.20 2.42 -0.08"]}, "run_times": ["the RPA on PBEsol's orbitals, in the DFT code, 2 runs (64 to 68 atoms): 183 to 196 s each on one H100.", "the RPA on PBEsol's orbitals, for the free adsorbate, in the DFT code (4 atoms): 21 s on one H100."]}